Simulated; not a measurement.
{"formula": "KAg5S3", "space_group": "P-62c", "property": "orbital make-up of the electronic states", "method": {"name": "r²SCAN, with Löwdin's projections of the states", "program": "our DFT code", "known_error": "In our tests on 61 crystals, our DFT code and VASP agreed within 0.05 eV on a centre and 1 point on a share nine times in ten, but another choice of orbitals often changes a share by 10 to 60% of itself, and typically moves a centre by 0.1 eV, or by 0.3 for an early metal's d and 0.7 for a metal's p."}, "notes": ["Our DFT code projects the states on free atoms' orbitals, made orthogonal by Löwdin's method, and our own script averages over energy, so counts and shares are approximate.", "A shell's centre is the mean energy of the middle 80% of its filled states, over all its element's atoms, and its marks are the means around their 10% and 90% points. Its count includes its share of the bonds, so a formally empty shell has one too.", "Energies are from the valence-band top, and states are counted down to −12 eV, or −17 for K 3p and S 3p. A shell may have gaps between its marks, so its centre is a mean and needn't be a level. Weight in a distant band can pull a mark far out, and the centre too.", "The shares of the highest filled and the lowest empty state are means over any states that are degenerate with them. Those within 0.3 eV can differ, since a flatter band nearby can outweigh that state.", "The remaining notes are on the crystal's structure and ground state.", "r²SCAN puts Cu's and Ag's filled d levels too high, so such a compound's gap is typically 0.6 to 1.1 eV too narrow, and can close."], "caution": "Some of these results are doubtful; see the notes after them.", "values": {"filled_shells": {"K 3p": {"electrons_per_atom": 6.0, "centre_eV": -13.67, "lower_mark_eV": -13.8, "upper_mark_eV": -13.1}, "Ag 4d": {"electrons_per_atom": 9.8, "centre_eV": -3.86, "lower_mark_eV": -5.1, "upper_mark_eV": -2.3}, "S 3p": {"electrons_per_atom": 5.0, "centre_eV": -2.84, "lower_mark_eV": -5.4, "upper_mark_eV": -0.7}}, "shares_within_0.3_eV_of_the_valence_band_top_percent": {"S 3p": 64, "Ag 4d": 30, "the rest": 6}, "shares_within_0.3_eV_of_the_conduction_band_bottom_percent": {"S 3p": 6, "Ag 4d": 3, "the rest": 92}, "shares_of_the_highest_filled_state_percent": {"S 3p": 66, "Ag 4d": 30, "the rest": 4}, "shares_of_the_lowest_empty_state_percent": {"the rest": 100}}, "structure": {"cell": {"a": 13.358, "c": 7.929}, "sites": [["K", "2a", 0, 0, 0], ["K", "4f", "1/3", "2/3", 0.0006], ["Ag", "6g", 0.475, 0, 0], ["Ag", "6h", 0.3085, 0.0036, 0.25], ["Ag", "6h", 0.3574, 0.3579, 0.25], ["Ag", "12i", 0.1541, 0.8208, 0.0004], ["S", "6h", 0.0895, 0.8728, 0.25], ["S", "6h", 0.1167, 0.5397, 0.25], ["S", "6h", 0.449, 0.2239, 0.25]], "relaxed_in": "r²SCAN", "starting_structure": "a measured one from the Crystallography Open Database"}, "ground_state": {"method": "r²SCAN", "program": "our DFT code", "energy_above_hull_meV_per_atom": 0, "magnetic_order": "none"}, "notes_on_the_results": {"notes": ["The highest energy at which K 3p holds most of the states is −13.47 eV, and the next band begins 0.05 eV above that.", "The rest of the states lies in shells that aren't named, such as most elements' outer s, or in no orbital, as between the atoms. At the conduction-band bottom it is so large that the named shells are a poor description. Most metals' empty p shells aren't projected on, so their neighbours' counts and shares take in part of that weight."]}, "run_times": {"this_property": ["Our DFT code, r²SCAN single point with density of states (54 atoms, 36 k-points, 175-point k-mesh for the density of states): 8.0 min on 16 vCPUs (Intel Xeon)."]}}